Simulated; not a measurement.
{"formula": "Re4Si7", "space_group": "Cm", "property": "effective masses", "method": {"name": "r²SCAN without spin–orbit coupling or phonons, as the bare bands' conductivity masses, averaged over each edge's carriers at 300 K", "program": "The DFT code and BoltzTraP2 26.3.1"}, "notes": ["A carrier's mass is the harmonic mean over directions.", "The distance to the next band is the least at one k-point, among the states within 0.1 eV of the edge.", "Spin–orbit coupling on its heavy atoms can change the masses markedly.", "Coordinates of k are in the reciprocal axes of the conventional cell.", "The remaining notes are on the crystal's structure and ground state.", "The ground state's two gaps alone don't show whether spin–orbit coupling has inverted the bands.", "In an intermetallic compound, boride, carbide or silicide of a transition metal, the gap in r²SCAN can be too wide as well as too narrow."], "caution": "Some of these results are doubtful; see the notes after them.", "values": {"electron_mass_mₑ": 0.46, "electron_masses_by_direction_mₑ": {"at 27° from the normal to the ab plane": 0.26, "along b": 0.57, "at 7° from [10−1]": 1.1}, "electron_density_of_states_mass_mₑ": 0.88, "effective_density_of_conduction_states_at_300_K_per_cm3": 2.1e+19, "conduction_bottom_at": "near k = (1, 0.17, 0)", "distance_to_the_next_conduction_band_eV": 0.31, "hole_mass_mₑ": 0.34, "hole_masses_by_direction_mₑ": {"along [10−1]": 0.22, "along b": 0.24, "at 20° from the normal to the ab plane": 14}, "hole_density_of_states_mass_mₑ": 0.93, "effective_density_of_valence_states_at_300_K_per_cm3": 2.2e+19, "valence_top_at": "zone-boundary point k = (1, 0, 0)", "distance_to_the_next_valence_band_eV": 0.28}, "structure": {"cell": {"a": 23.246, "b": 3.122, "c": 8.311, "beta": 92.63}, "sites": [["Re", "2a", 0, 0, 0], ["Re", "2a", 0.1178, 0, 0.8586], ["Re", "2a", 0.2455, 0, 0.7341], ["Re", "2a", 0.369, 0, 0.6117], ["Re", "2a", 0.4954, 0, 0.4799], ["Re", "2a", 0.6193, 0, 0.3753], ["Re", "2a", 0.7488, 0, 0.2482], ["Re", "2a", 0.8689, 0, 0.1177], ["Si", "2a", 0.0376, 0, 0.286], ["Si", "2a", 0.0771, 0, 0.5733], ["Si", "2a", 0.2002, 0, 0.4341], ["Si", "2a", 0.2813, 0, 0.0326], ["Si", "2a", 0.3298, 0, 0.3183], ["Si", "2a", 0.4506, 0, 0.185], ["Si", "2a", 0.5276, 0, 0.7794], ["Si", "2a", 0.5799, 0, 0.0792], ["Si", "2a", 0.6628, 0, 0.6644], ["Si", "2a", 0.6797, 0, 0.0223], ["Si", "2a", 0.7854, 0, 0.5359], ["Si", "2a", 0.8247, 0, 0.8312], ["Si", "2a", 0.9148, 0, 0.4157], ["Si", "2a", 0.9248, 0, 0.7935]], "relaxed_in": "r²SCAN", "starting_structure": "a calculated one from the Materials Project"}, "ground_state": {"method": "r²SCAN", "program": "dft", "energy_above_hull_meV_per_atom": 71, "magnetic_order": "none"}, "notes_on_the_results": {"notes": ["The gap of these bands, 0.15 eV, is well under HSE06's with spin–orbit coupling, 0.41, so a light band's mass is probably too light.", "The remaining notes are on the crystal's structure and ground state.", "The crystal lies 71 meV per atom above another structure of this formula, one from the Materials Project in space group Cm too but with its atoms arranged differently."], "on_the_method": {"known_error": "These bands' gap is far from HSE06's, which our tests don't cover, and a light band's mass can then be off by a factor of two or more."}}, "run_times": {"this_property": ["r²SCAN single point with band energies, 5 runs (22 atoms, 80 k-points): from 20 s (bands at 64 k-points) to 42 s (bands at 320 k-points) on 16 vCPUs (AMD EPYC), summing to 2.7 min.", "r²SCAN single point with band energies (22 atoms, 80 k-points, bands at 1 k-point): 28 s on 4 vCPUs (AMD EPYC).", "BoltzTraP2, band interpolation and Boltzmann transport (22 atoms, 4 bands, 568 irreducible k-points): 6 s on 4 vCPUs (AMD EPYC).", "Together these used 45 vCPU-minutes."]}}